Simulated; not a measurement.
{"formula": "Rb6TeI2Br2", "space_group": "C2/m", "property": "electric field gradients and quadrupole couplings", "method": {"name": "r²SCAN+rVV10", "program": "dft", "known_error": "In our tests on 74 crystals, 83 quadrupole couplings of various elements lay typically 10% from the measured ones, and within 25% four times in five, though small ones can be far off."}, "notes": ["The gradients are for atoms at rest. Vzz is the tensor's principal value of largest size. A coupling is the size of eQVzz/h, for the isotope's tabulated quadrupole moment Q (Stone, IAEA, INDC(NDS)-0833, 2021). A site's number counts its element's sites in the structure's order.", "Spin–orbit coupling is left out, which can move the gradients at and beside Te and I. In our tests it moved some heavy elements' by next to nothing, and Bi's in Bi₂Se₃ by over half.", "The remaining notes are on the crystal's structure and ground state.", "The gap in r²SCAN+rVV10 is typically 20 to 30% too narrow, by our tests.", "With spin–orbit coupling a gap in r²SCAN+rVV10 is usually too narrow, so it needn't be nearer the real one than the gap without."], "caution": "Some of these results are doubtful; see the notes after them.", "values": {"sites": {"Rb1": {"Vzz_1e21_V_per_m2": 0.83, "asymmetry": 0.13, "isotope": "87Rb", "quadrupole_coupling_size_MHz": 2.67, "highest_NQR_line_MHz": 1.34}, "Rb2": {"Vzz_1e21_V_per_m2": -4.63, "asymmetry": 0.81, "isotope": "87Rb", "quadrupole_coupling_size_MHz": 14.9, "highest_NQR_line_MHz": 8.25}, "Te": {"Vzz_1e21_V_per_m2": 5.76, "asymmetry": 0.41}, "I": {"Vzz_1e21_V_per_m2": -1.66, "asymmetry": 0.04, "isotope": "127I", "quadrupole_coupling_size_MHz": 27.6, "highest_NQR_line_MHz": 8.29}, "Br": {"Vzz_1e21_V_per_m2": 1.42, "asymmetry": 0.46, "Vzz_axis": "along c", "isotope": "79Br", "quadrupole_coupling_size_MHz": 10.6, "highest_NQR_line_MHz": 5.49}}}, "structure": {"cell": {"a": 8.699, "b": 15.394, "c": 8.87, "beta": 109.82}, "sites": [["Rb", "4i", 0.2466, 0, 0.7676], ["Rb", "8j", 0.2297, 0.1761, 0.2153], ["Te", "2a", 0, 0, 0], ["I", "4h", 0, 0.1721, 0.5], ["Br", "4g", 0, 0.3415, 0]], "relaxed_in": "r²SCAN+rVV10", "starting_structure": "a calculated one from the Alexandria database"}, "ground_state": {"method": "r²SCAN+rVV10", "program": "dft", "energy_above_hull_meV_per_atom": 72, "magnetic_order": "none"}, "notes_on_the_results": {"notes": ["By Löwdin's projections, Br's p orbital along the axis of Vzz holds 1.93 electrons, and the two across it 1.93 each on average. These counts move charge from anions to cations, so they compare only between sites with like neighbours, and to about 0.03 electron. In our tests an imbalance of under 0.2 electron followed the gradient poorly.", "Where the asymmetry is near 1, Vzz's sign and axis say little."]}, "run_times": {"this_property": ["r²SCAN+rVV10 single point with electric field gradients (11 atoms, 80 k-points): 7 s on 16 vCPUs (AMD EPYC).", "r²SCAN+rVV10 single point (11 atoms, 80 k-points): 9 s on 16 vCPUs (AMD EPYC).", "Together these used 4.3 vCPU-minutes."]}}